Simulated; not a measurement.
{"formula": "Ba2YCu3O6F", "space_group": "Pmmm", "property": "lattice thermal conductivity", "of": {"temperature_K": 300}, "method": {"name": "harmonic phonons by finite displacements in r²SCAN", "program": "Our DFT code for the forces and phonopy 4.13 for the interpolation, with our own scripts for the force constants and sums", "known_error": "In our tests of r²SCAN, 11 of 136 crystals with a measured structure had an imaginary mode, and in 7 crystals whose lowest mode was at 20i to 73i cm⁻¹, VASP's lay within 9 cm⁻¹ of it."}, "notes": ["Wavevectors q are in the reciprocal axes of the conventional cell.", "The remaining notes are on the crystal's structure and ground state.", "r²SCAN binds monovalent Cu in oxides too weakly against divalent Cu and the metal, by about 0.1 eV for each Cu atom in our test against measurement. So it makes Cu₂O unstable against CuO and Cu, though the real one is stable.", "r²SCAN can choose the wrong magnetic order, or give one to a crystal that really has none."], "caution": "The crystal's structure or ground state is in some doubt; see the notes after the results.", "values": {"conductivity_W_per_m_K": null}, "structure": {"cell": {"a": 3.802, "b": 3.937, "c": 11.857}, "sites": [["Ba", "2q", 0, 0, 0.305], ["Y", "1a", 0, 0, 0], ["Cu", "1h", 0.5, 0.5, 0.5], ["Cu", "2t", 0.5, 0.5, 0.1371], ["O", "2r", 0, 0.5, 0.1195], ["O", "2s", 0.5, 0, 0.1217], ["O", "2t", 0.5, 0.5, 0.3439], ["F", "1d", 0.5, 0, 0.5]], "relaxed_in": "r²SCAN", "starting_structure": "a calculated one from the Alexandria database"}, "ground_state": {"method": "r²SCAN", "program": "our DFT code", "energy_above_hull_meV_per_atom": 65, "magnetic_order": "antiferromagnetic"}, "notes_on_the_results": {"notes": ["No conductivity was calculated, since the Boltzmann equation needs every phonon to be real.", "There are imaginary modes at 2 of the 8 wavevectors that were calculated. The lowest calculated mode is 38i cm⁻¹ at q = (0, 1/2, 0). It has 99% of its kinetic energy on F, and moves the atoms mostly along a. F moves furthest. So the crystal would distort at 0 K, unless zero-point motion prevents it. Heat can make such a structure stable, which harmonic phonons can't show.", "The remaining notes are on the crystal's structure and ground state.", "Without a U, the gap in r²SCAN of a compound with moments on an open d shell can be several times too narrow."]}, "run_times": {"this_property": ["Our DFT code, r²SCAN single point, 65 runs (spin-polarised): from 46 s (26 atoms, 144 k-points) to 7.0 min (52 atoms, 72 k-points) on 16 vCPUs (Intel Xeon), summing to 3.7 h.", "Our DFT code, PBEsol+U single point, 2 runs (26 atoms, 25 k-points, spin-polarised): 34 to 35 s each on 4 vCPUs (Intel Xeon).", "Our DFT code, PBEsol+U single point, 2 runs (26 atoms, spin-polarised): 19 s (100 k-points) and 34 s (200 k-points) on 16 vCPUs (Intel Xeon).", "Our DFT code, PBEsol+U search for the lowest filling of the orbitals (26 atoms, 9 k-points, spin-polarised, light settings): 48 s on 4 vCPUs (Intel Xeon).", "Our DFT code, PBEsol+U relaxation (26 atoms, 48 k-points, spin-polarised, 6 steps): 36 s on 16 vCPUs (Intel Xeon).", "Our DFT code, PBEsol+U single point with band energies, 2 runs (26 atoms, 100 k-points, spin-polarised): 31 s (bands at 15 k-points) and 41 s (bands at 77 k-points) on 16 vCPUs (Intel Xeon).", "Our DFT code, PBEsol+U DFPT permittivity and Born charges with their ground state (26 atoms, 64 k-points, further k-points of its own for the field's response, spin-polarised): 4.1 min on 16 vCPUs (Intel Xeon).", "phonopy, phonon spectrum and thermal properties from given force constants (13 atoms): 3 s on 4 vCPUs (AMD EPYC).", "phonopy, phonon density of states from given force constants (13 atoms): 2 s on 4 vCPUs (AMD EPYC).", "Together these used 61 vCPU-hours."]}}